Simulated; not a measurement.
{"formula": "LaNiCuSn2", "space_group": "P4/nmm", "property": "Mössbauer parameters", "of": {"nucleus": "119Sn"}, "method": {"name": "r²SCAN", "program": "dft", "known_error": "In our tests its isomer shifts missed 27 measured ones by 0.12 mm/s on average, and its splittings were typically a quarter off, and too large for tin(II)."}, "notes": ["The parameters are for atoms at rest. Velocities are for the γ ray of 23.87 keV. The splitting has the sign of eQVzz, for the excited level's tabulated quadrupole moment Q of −132 mb (Stone, IAEA, INDC(NDS)-0833, 2021). A site's number counts its element's sites in the structure's order.", "The isomer shift is against CaSnO₃ or SnO₂, from the density at the nucleus by a straight line that is fitted to the measured shifts of 27 sites. How well it ranks similar crystals hasn't been tested.", "Spin–orbit coupling is left out, which can move the gradients at and beside Sn. In our tests it moved some heavy elements' by next to nothing, and Bi's in Bi₂Se₃ by over half."], "structure": {"origin_choice": 2, "cell": {"a": 4.48, "c": 10.449}, "sites": [["La", "2c", 0.25, 0.25, 0.2335], ["Ni", "2a", 0.75, 0.25, 0], ["Cu", "2c", 0.25, 0.25, 0.6375], ["Sn", "2b", 0.75, 0.25, 0.5], ["Sn", "2c", 0.25, 0.25, 0.8838]], "relaxed_in": "r²SCAN", "starting_structure": "a calculated one from the Open Quantum Materials Database"}, "values": {"sites": {"Sn1": {"isomer_shift_mm_per_s": 1.93, "quadrupole_splitting_mm_per_s": 1.45, "Vzz_1e21_V_per_m2": -17.4, "asymmetry": 0, "Vzz_axis": "along c"}, "Sn2": {"isomer_shift_mm_per_s": 1.66, "quadrupole_splitting_mm_per_s": -0.3, "Vzz_1e21_V_per_m2": 3.58, "asymmetry": 0, "Vzz_axis": "along c (towards a neighbouring Cu)"}}, "mean_isomer_shift_mm_per_s": 1.8}, "ground_state": {"method": "r²SCAN", "program": "dft", "energy_above_hull_meV_per_atom": 44, "magnetic_order": "none"}, "notes_on_the_results": {"notes": ["By Löwdin's projections, Sn1's valence shell holds 1.46 s and 2.98 p electrons, of which the p orbital along the axis of Vzz holds 1.18 electrons, and the two across it 0.90 each on average; Sn2's valence shell holds 1.41 s and 3.17 p electrons, of which the p orbital along the axis of Vzz holds 1.05 electrons, and the two across it 1.06 each on average. These counts move charge from anions to cations, so they compare only between sites with like neighbours, and to about 0.03 electron. In our tests such counts followed large changes of a gradient, but not always those of about 10%. In a few test crystals an s electron was worth about +3.6 mm/s of shift, and a p electron −0.4.", "The remaining notes are on the crystal's structure and ground state.", "The crystal lies 44 meV per atom above another structure of this formula, one from OQMD in space group P4/nmm too but with its atoms arranged differently."]}, "run_times": {"this_property": ["r²SCAN single point with electric field gradients (10 atoms, 1,960 k-points): 16 s on 16 vCPUs (AMD EPYC).", "r²SCAN single point with electric field gradients (10 atoms, 864 k-points): 68 s on 4 vCPUs (Intel Xeon).", "r²SCAN single point (10 atoms, 432 k-points): 65 s on 4 vCPUs (Intel Xeon).", "Together these used 13 vCPU-minutes."]}}